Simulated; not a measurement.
{"formula": "GaRh5S8", "space_group": "F-43m", "property": "Bader charges", "method": {"name": "r²SCAN, with Bader's analysis of the density", "program": "our DFT code", "known_error": "In our tests on over 100 crystals, our DFT code's and VASP's mean charges of an element differed by 0.01 e in the median, and by about 0.3 e at most, in perchlorates, where our DFT code's match a calculation with all the electrons."}, "notes": ["Sites are numbered by element in the order of the structure's list, and are given only where an element's atoms differ by 0.05 e or more.", "A Bader charge is not an oxidation state: in a salt it's usually smaller, and in an alloy it also counts how the atoms share the space.", "Our own script averages the atoms' charges, and gives any maximum of the density on a bond between two like atoms of a non-metal or metalloid to those atoms.", "Electrons between the atoms, as in an electride, count as an atom's unless the density has a maximum there.", "The remaining notes are on the crystal's structure and ground state.", "r²SCAN can give a metal moments that are too large, or that the real one lacks, and can choose the wrong order."], "caution": "The crystal's structure or ground state is in some doubt; see the notes after the results.", "values": {"mean_charges_e": {"Ga": 1.22, "Rh": 0.57, "S": -0.51}, "charges_of_unlike_sites_e": {"Rh1": 0.41, "Rh2": 0.61, "S1": -0.41, "S2": -0.61}, "mean_basin_volumes_Å3": {"Ga": 13.7, "Rh": 15.1, "S": 19.3}}, "structure": {"cell": {"a": 9.908}, "sites": [["Ga", "4a", 0, 0, 0], ["Rh", "4c", 0.25, 0.25, 0.25], ["Rh", "16e", 0.6225, 0.6225, 0.6225], ["S", "16e", 0.3854, 0.3854, 0.3854], ["S", "16e", 0.8644, 0.8644, 0.8644]], "relaxed_in": "r²SCAN", "starting_structure": "a calculated one from the Alexandria database"}, "ground_state": {"method": "r²SCAN", "program": "our DFT code", "energy_above_hull_meV_per_atom": 51, "magnetic_order": "ferromagnetic"}, "notes_on_the_results": {"notes": ["The remaining notes are on the crystal's structure and ground state.", "A distortion to a lower symmetry strains the crystal by up to 1.2% and shifts atoms by up to 0.04 Å, which is averaged out in the structure that is given.", "The ground state leaves out spin–orbit coupling, which is strong on Rh, and can change or remove the moments, and with them the order and any gap."]}, "run_times": {"this_property": ["Our DFT code, r²SCAN single point with Bader charges (14 atoms, 7×7×7 k-mesh, spin-polarised): 42 s on 16 vCPUs (Intel Xeon)."]}}